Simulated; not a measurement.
{"formula": "Mg3AgGa4", "space_group": "Immm", "property": "plasma frequency and Fermi velocity", "method": {"name": "r²SCAN", "program": "The DFT code and BoltzTraP2 26.3.1", "known_error": "In our tests on 28 metals, its plasma frequencies missed the measured ones by 13% in the median and were mostly too high, most of all in the magnets Fe and FeSn, at 1.7 and 2.6 times the measured."}, "notes": ["BoltzTraP2 interpolated the bands from 4620 irreducible k-points. The sums over the Fermi surface are at 300 K, without spin–orbit coupling. The plasma frequency is Drude's, unscreened. All electrons are taken to have one mean free path λ, which isn't calculated. Correlations that make electrons heavier are left out."], "structure": {"cell": {"a": 3.11, "b": 5.463, "c": 17.722}, "sites": [["Mg", "2a", 0, 0, 0], ["Mg", "4j", 0.5, 0, 0.2653], ["Ag", "2c", 0.5, 0.5, 0], ["Ga", "8l", 0, 0.2589, 0.3753]], "relaxed_in": "r²SCAN", "starting_structure": "a calculated one from the Alexandria database"}, "values": {"plasma_frequency_eV": 7.24, "rms_fermi_velocity_1e5_m_per_s": 11.2, "resistivity_times_mean_free_path_1e-16_ohm_m2": 11.3, "lowest_plasma_frequency_eV": 5.05, "highest_plasma_frequency_eV": 8.17, "resistivity_times_mean_free_path_along_best_axis_1e-16_ohm_m2": 9.11, "resistivity_times_mean_free_path_along_worst_axis_1e-16_ohm_m2": 19.8}, "ground_state": {"method": "r²SCAN", "program": "dft", "energy_above_hull_meV_per_atom": 97, "magnetic_order": "none"}, "notes_on_the_results": {"notes": ["The plasma frequency is 8.17 eV along a, 8.08 along b and 5.05 along c, with a root mean square of 7.24. On their own k-mesh, these sums have 0.30 states per eV and atom at the Fermi level.", "The resistivity times λ is 9.11 × 10⁻¹⁶ Ω m² along b, 9.58 along a and 19.8 along c, with a harmonic mean of 11.3."]}, "run_times": {"this_property": ["r²SCAN single point with band energies (8 atoms, 320 k-points, bands at 93 k-points): 18 s on 4 vCPUs (AMD EPYC).", "r²SCAN single point with band energies, 10 runs (8 atoms, 320 k-points): from 10 s (bands at 320 k-points) to 26 s (bands at 1,540 k-points) on 16 vCPUs (AMD EPYC), summing to 2.8 min.", "BoltzTraP2, band interpolation and Boltzmann transport, 4 runs (8 atoms, 6 bands): from 9 s (268 irreducible k-points) to 17 s (1,610 irreducible k-points) on 4 vCPUs (AMD EPYC), summing to 47 s.", "BoltzTraP2, band interpolation and Boltzmann transport (8 atoms, 6 bands, 4,620 irreducible k-points): 75 s on 32 vCPUs (AMD EPYC).", "Together these used 88 vCPU-minutes."]}}